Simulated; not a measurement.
{"formula": "GeSi", "space_group": "P6_3mc", "property": "band gap under pressure", "method": {"name": "r²SCAN, from cells of slightly less and more volume with the shape and atoms relaxed, at 0 K", "program": "dft", "known_error": "In our tests of r²SCAN on nine mostly stiff crystals without moments, the gap's dE/d ln V was on average 1.0 eV from the measured one and its dE/dP 7 meV per GPa, though a soft crystal's error per GPa can be many times that."}, "caution": "Some of these results are doubtful; see the notes after them.", "values": {"gap_slope_with_pressure_meV_per_GPa": null, "gap_slope_with_log_volume_eV": null, "least_direct_gap_slope_with_log_volume_eV": -3.14, "hydrostatic_bulk_modulus_GPa": 84.3}, "structure": {"cell": {"a": 3.905, "c": 6.454}, "sites": [["Ge", "2b", "1/3", "2/3", 0], ["Si", "2b", "1/3", "2/3", 0.374]], "relaxed_in": "r²SCAN", "starting_structure": "a calculated one from the Materials Project"}, "ground_state": {"method": "r²SCAN", "program": "dft", "energy_above_hull_meV_per_atom": 28, "band_gap_eV": 0.66, "magnetic_order": "none"}, "notes_on_the_results": {"notes": ["With 2% less and more volume (steps of 0.02 in ln V), and the shape and atoms relaxed, the pressure changes by +1.76 and −1.61 GPa, which is a bulk modulus of 84.3 GPa. Each 1% of volume changes a by 0.34% and c by 0.32%.", "The r²SCAN gap changes by −32 meV when squeezed and by +24 meV when stretched. Those make no single slope, as the bottom of the conduction bands moves to another k-point when stretched. The squeezed side alone gives a dE/d ln V of 1.60 eV and the stretched side 1.19, and neither counts as a result.", "The least direct gap changes by +63 meV when squeezed and by −63 meV when stretched, so its dE/d ln V is −3.14 eV and its dE/dP is 37.3 meV per GPa.", "The remaining notes are on the crystal's structure and ground state.", "Another structure of this formula, one from the Materials Project in space group P2_1, lies 19 meV per atom below the crystal.", "At its size, the gap in r²SCAN is typically 20 to 40% too narrow, by our tests, and can be under half the real one."]}, "run_times": {"this_property": ["r²SCAN relaxation in a fixed cell, 5 runs (4 atoms, 600 k-points): from 6 s (1 step) to 14 s (3 steps) on 4 vCPUs (AMD EPYC), summing to 48 s.", "r²SCAN single point with band energies, 3 runs (4 atoms, 320 k-points): from 7 s (bands at 48 k-points) to 7 s (bands at 49 k-points) on 4 vCPUs (AMD EPYC), summing to 21 s.", "Together these used 4.6 vCPU-minutes."]}}